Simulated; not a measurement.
{"film": "amorphous In–W oxide (In:W = 5:1)", "defect": "a proton", "series": "Protons in whole cells of amorphous oxides, from film to film", "method": "Plane-wave PAW DFT in our DFT code, at the one k-point (¼, ¼, ¼) and at the film's own fixed lattice. r²SCAN found the structures, with the middle of a smooth cutoff at 330 eV in the searches and then at 540 eV. HSE06, DD-PBE0 and HISS are single points at those structures, at 510 eV. DD-PBE0 has 1/ε∞ = 0.258 of exact exchange, by the film's calculated ε∞, and HISS is a double range-separated hybrid. An even number of electrons was relaxed without spin, and then tested for a lower magnetic state in r²SCAN, but in the hybrids' single points only where W has about a fifth or more of r²SCAN's highest filled level. \"HSE06, relaxed\" has each structure converged again in HSE06. The search alone was at the k-point (½, ½, ½). A site is named by the metals about its O in the perfect film. The proton was relaxed from three starts on every O, and from more on the lower ones, with no anneal of the film. The hydride was relaxed in holes throughout the cell, and again about the lowest. No search was made for single electrons on one or two W ions, which r²SCAN may not hold. A minimum or a hop wasn't kept if its atoms that move over 0.5 Å are 20 or more, and form a chain across the cell, and so join their own images. A glass can relax for good when it's disturbed. So at low or limiting minima the defect was undone and the film relaxed, and any gain of over 0.05 eV was added back there, and at each minimum that is nearer to that film than to the first. That test can miss a gain, so a low site may still owe some of its depth to one. It can also find a gain that a form hadn't taken, which puts that form too high. At −1, H was also searched throughout the cell as a hydroxyl beside two electrons that metals trap, mostly by drawing two metals together as the O between them made way, or by making room for a lone pair on any Sn, Sb or Ge. That search was at (¼, ¼, ¼), and passed over any form whose undoing left the glass itself lower. Each such form has its own correction for images. It had no hops, so how fast it arises is unknown. The table's energies are r²SCAN single points at 540 eV on the search's structures. An O's lowest minimum may also be one that the search for hops came upon, and the low sites were searched hardest. The cell's lowest were relaxed again at 540 eV. A formation energy has the Fermi level at the same method's conduction edge, with the atoms at rest, counts O from ½O₂ and H from ½H₂, and has Kumagai and Oba's correction for a charge's images, as the mean over the cell's converged structures at that charge. The level is the Fermi level at which the lowest forms that were found at the two charges tie, wherever they lie in the cell. It's counted from that edge, so one in the gap is negative. Lengths, charges and harmonic wavenumbers are r²SCAN's. A metal counts as bonded to O and to H within 2.65 and 2.45 Å for In and 2.55 and 2.25 Å for W. A bond to O is broken or made if it passes that by 0.15 Å on both sides.", "film's_making": "The film is modelled by 6 cubic and periodic cells of 165 atoms, with no surface and no hydrogen of their own. They're fully oxidised (In at +3, W at +6), so no cation dopes them, and they have no carriers. A learned potential cooled each from a melt, at 30 K/ps from 1,900 to 700 K, at no pressure. Its cations began mixed at random, and cells so small can't show whether they would separate. r²SCAN relaxed the cells to zero pressure, though a cube keeps a shear stress, mostly of 1 to 2 GPa, and aged them: it put a vacancy (neutral, and +2) or a proton at each O, or a hydride beside each metal atom, relaxed, undid that and relaxed again, and kept forms that were over 0.04 eV lower with no O–O or metal–metal bond. A wider search can still find lower ones. A sputtered or ALD film isn't made so, and its structure may differ.", "known_errors": "The following tests are of the same methods in amorphous In–Ga–Zn oxides, and not in this film. In six cells of different compositions, r²SCAN's search for the proton went on with more starts at every O and about 70% more hops, which lowered the lowest site in one, by 0.06 eV. An anneal by a learned potential, of 32 ps at up to 900 K, then led to a deeper site in two, by 0.12 and 0.18 eV (9 and 15% of the long-range barrier), or in all six, by up to 0.5, if changes that span the cell count. None of those cells was of lowered density. Some of a site's depth in a hybrid may be a gain of the film's that r²SCAN lacks. The remaining tests were of defects at single sites in such films. Forms in five compositions were relaxed again in cells eight times as large, in r²SCAN at the lower cutoff and with no new search. Some bare vacancies then gave their electrons to the band, and fell by 0.4 to 1.5 eV (30% of r²SCAN's gap or more), so the small cell can hold forms that a film wouldn't. They were all three neutral ones whose filled level lay within 0.3 eV of the conduction edge, three of 13 from there to 0.7, and seven of nine at +1 within 0.6, but none of 13 deeper forms. With electrons kept at the defect, 39 levels moved by 0.05 eV (root mean square; 4% of that gap), and 81 formation energies by 0.06, but 20 others, in which more than five atoms move over 0.5 Å, by 0.18 (15%). At the same structures, 16 r²SCAN levels differed in VASP by 0.04 eV, and 40 formation energies by 0.07 (root mean squares; 3 and 5% of the gap). From each method's conduction edge, 29 levels lay on average 0.57 eV higher in r²SCAN than in the RPA with G₀W₀'s edge, and 0.40 higher in HSE06 (19 and 14% of G₀W₀'s gap). DD-PBE0's and HISS's differed from the RPA's by 2 and 5% of it (root mean squares), though their gaps are 17% wider. Those tests were made before the hydroxyl was searched at −1. With about twice the starts its energy stayed within 0.05 eV at 17 of 24 sites, fell at six, by up to 0.3 eV (about 25% of r²SCAN's gap), and rose at one, by 0.4. A site then also starts from the whole cell's other minima, which lowered about one in eight, by a median of 0.3 eV and up to 1.2. Others may be missed by as much. In cells eight times as large, 20 forms with two electrons trapped beside one H were relaxed again too. Five of the nine whose filled level lay over r²SCAN's conduction edge or within 0.3 eV of it gave them to the band, but none of 11 deeper ones. With their electrons kept, their levels moved by 0.05 eV (root mean square; 3% of r²SCAN's gap). With the hydroxyl, 13 r²SCAN levels differed in VASP by 0.02 eV (2% of the gap), and 11 lay on average 0.57 eV over the RPA's, HSE06's 0.36 over, DD-PBE0's 0.04 under and HISS's 0.06 over (19, 12, 1 and 2% of G₀W₀'s gap). The correction for images puts its whole charge at the H, which by a model of two point charges lowers its level by about 0.02 eV.", "lab_check": "Nothing that this method gives for defects in this film has been checked against measurements. Against six measured amorphous oxides with Sn or Mg, HSE06's gaps were on average 31% too narrow, and HISS's and DD-PBE0's 12 and 15% off (root mean squares). What follows is of the same method in oxides of In, Ga and Zn alone. We found no measured thermodynamic level or formation energy of this defect in an amorphous film, so those and their trends with composition are unchecked. r²SCAN and HSE06 make H a shallow donor in crystalline ZnO, In₂O₃ and β-Ga₂O₃, as H or muonium is observed to be, while DD-PBE0 and HISS put its (+1/−1) level 0.3 eV under β-Ga₂O₃'s conduction edge. In dense amorphous InGaZnO₄ each method makes the lowest H⁺ stabler than the lowest H⁻ up to the conduction edge, in all eight cells, and in HSE06 no neutral atom was stable at any of 58 sites, as measured carriers and muons imply. A hydroxyl beside two trapped electrons, which was searched after that check, is stabler than the cell's lowest H⁺ at the edge in one of them in DD-PBE0 and HISS, and in none in r²SCAN or HSE06. With no bar set, H⁻'s filled level there (at the 50 or so sites where it stood out from the valence band) was on average 27% shallower in HSE06 than a measured state that grows with H but may be OH's, and 3 to 6% deeper in HISS and DD-PBE0. Five of hydrogen's harmonic wavenumbers in crystalline ZnO and In₂O₃ were 5.3% from measured ones in r²SCAN (root mean square, with the stretches' anharmonicity taken out), which just misses our bar of 5%. HSE06's gap of amorphous InGaZnO₄ is 21% under measured ones, and DD-PBE0's and HISS's are 8 to 9% over.", "cell": {"name": "cell 4", "atoms": "In50 W10 O105", "side_Å": 13.16, "film's_density_g/cm³": 6.73, "defects_per_cm³": "4e+20"}, "table_in_r²SCAN": {"columns": "the O and its metals; and at its lowest minimum, H's distances to that O and to the next in Å, the furthest move of an atom of the film in Å, and the energy. Energies are in eV, over the table's lowest.", "rows": ["60 In3 1.000 1.65 0.3 1.11", "61 InW2 0.992 1.66 0.8 1.06", "62 In2W 1.021 1.67 0.4 1.22", "63 In4 0.977 1.92 0.3 1.48", "64 In3 0.975 2.09 0.3 0.71", "65 In2W 0.977 2.11 0.4 0.58", "66 InW 1.062 1.48 1.0 1.08", "67 In2W 0.977 2.15 1.0 1.14", "68 In4 1.020 1.49 0.7 0.87", "69 In4 0.977 2.27 0.7 1.37", "70 In3 0.974 2.34 0.2 0.64", "71 In4 0.982 2.01 0.7 0.56", "72 InW 0.978 1.94 0.9 1.12", "73 InW 1.016 1.61 0.9 0.67", "74 In3 0.977 1.86 0.9 0.38", "75 InW 0.982 1.75 0.4 1.05", "76 In3 0.967 2.52 0.8 0.00", "77 InW 0.979 1.82 1.1 0.78", "78 In3 0.969 2.38 1.6 0.75", "79 In3 0.973 1.99 0.5 0.02", "80 In3 1.003 1.53 0.8 0.45", "81 In3 0.970 2.66 1.4 0.55", "82 In3 0.974 2.19 0.5 0.44", "83 In4 0.992 1.79 0.8 0.81", "84 In3 0.983 1.96 0.2 0.35", "85 InW 1.009 1.69 1.1 1.24", "86 In4 0.993 1.67 0.8 0.77", "87 In3W 0.988 1.72 0.6 0.71", "88 In2W 1.003 1.63 0.4 1.09", "89 In3 0.981 1.86 0.4 0.97", "90 In4 0.988 1.85 1.0 1.13", "91 In2W 0.983 1.96 0.6 0.66", "92 In4 0.983 1.93 0.7 1.24", "93 In3 0.978 2.02 0.7 0.39", "94 In4 0.978 1.93 1.4 0.34", "95 In4 0.974 2.08 2.1 0.48", "96 In2W 0.971 2.13 1.1 1.11", "97 In4 0.982 1.91 0.4 1.87", "98 InW 0.982 1.79 2.1 0.68", "99 In3 0.990 1.70 0.3 0.32", "100 In4 0.980 1.77 0.5 0.91", "101 In4 1.021 1.50 0.5 1.20", "102 InW 0.971 2.33 1.1 1.09", "103 InW 0.975 2.12 0.4 0.93", "104 InW 0.975 2.25 0.9 0.87", "105 In3 0.975 2.28 0.3 0.52", "106 InW 0.978 1.97 1.2 0.49", "107 In2W 0.976 1.87 0.3 0.94", "108 In4 0.981 1.68 0.4 1.00", "109 InW 1.000 1.70 0.2 0.43", "110 In4 0.994 1.73 0.4 1.44", "111 In2W2 0.991 1.73 0.8 1.44", "112 In4 1.005 1.62 1.1 0.93", "113 In3 0.967 2.60 0.9 0.62", "114 In4 1.004 1.56 0.3 1.06", "115 In4 0.968 2.10 1.2 0.93", "116 In2W 0.984 2.08 0.5 1.54", "117 In2W 0.989 1.71 1.3 0.18", "118 In4 0.970 2.30 0.7 0.70", "119 In4 0.971 1.80 0.8 0.75", "120 In2W 0.972 2.08 0.2 1.47", "122 In2W 1.022 1.50 0.3 1.18", "123 In3W 0.981 2.06 1.1 0.97", "124 In2W 0.978 1.74 0.3 1.25", "125 In2W 0.987 1.79 1.2 1.10", "126 InW 1.010 1.70 0.4 1.24", "127 In2W 0.975 2.13 0.4 1.42", "129 In3 0.977 1.87 1.0 0.75", "130 InW 0.983 1.79 0.3 1.19", "131 In4 1.013 1.64 1.1 1.01", "132 In2W 0.989 1.78 0.9 0.42", "134 In3W 0.982 1.93 0.7 1.39", "135 In4 0.996 1.58 0.8 1.01", "137 InW 0.977 1.79 1.2 0.74", "138 In3 0.981 1.81 0.2 0.07", "139 In3 0.981 2.11 0.3 0.73", "140 InW 1.005 1.71 1.1 1.13", "141 In4 0.987 1.97 0.5 1.17", "142 In4 1.002 1.67 1.1 1.02", "143 InW 1.027 1.49 0.9 0.67", "144 In3W 0.976 1.98 1.1 0.86", "145 In4 0.975 2.30 1.2 0.99", "146 In2W 0.992 1.64 0.7 1.50", "147 In2W 1.003 1.62 0.5 0.83", "148 In3 0.991 1.88 0.2 0.60", "149 InW 0.968 2.33 1.0 0.43", "150 In4 0.986 1.82 0.4 0.94", "151 In3W 1.009 1.61 1.6 0.84", "152 In4 1.000 1.71 0.3 0.92", "153 In4 1.008 1.59 0.4 0.94", "154 In3W 0.995 1.62 1.3 0.85", "155 W2 0.973 2.08 0.9 0.61", "156 In3 0.967 2.50 0.5 0.28", "157 In4 0.988 1.65 1.0 0.71", "158 In3 1.001 1.65 0.3 0.34", "159 In4 1.007 1.71 0.8 1.51", "160 In2W 0.978 1.74 1.0 0.92", "161 In3 0.974 2.04 0.4 0.67", "162 In3 0.970 2.79 0.6 0.56", "163 In3W 0.993 1.84 0.7 1.55", "164 In2W 0.975 2.04 0.2 0.66"], "mean_eV": 0.87, "standard_deviation_eV": 0.37, "mean_by_metals_eV": {"In3": "0.51 at 24 sites", "InW": "0.88 at 18 sites", "In4": "1.00 at 30 sites", "In2W": "1.01 at 19 sites", "In3W": "1.03 at 7 sites"}}, "O_on_which_no_minimum_was_kept": {"InW": 3, "In4": 1}, "cell's_gap_eV": {"r²SCAN": 1.85, "HSE06": 2.85, "DD-PBE0": 3.64, "HISS": 3.75, "HSE06, relaxed": 2.94}, "lowest_at_charge_+1": [{"site": "O 76 (In3)", "its_metals_in_the_perfect_film_(and_how_many_O_each_has)": "In at 2.03 Å (4 O), In at 2.23 Å (6 O), In at 2.31 Å (6 O)", "hydrogen_is": "a hydroxyl", "hydrogen": [{"nearest_O_Å": 0.968, "next_O_Å": 2.52, "between_those_O_Å": 2.95, "nearest_O's_metals": "In at 2.13 Å (6 O), In at 2.33 Å (6 O)", "Bader_charge_e": 0.57}], "H's_wavenumbers_cm⁻¹": [3732, 1013, 461], "film's_change": {"furthest_move": "O by 0.81 Å", "move_over_0.5_Å": "1 O and 1 In", "bonds_broken": "2 In–O", "bonds_made": "1 In–O"}, "atoms_within_3.5_Å_xyz": "H 0.00 0.00 0.00; O 0.56 0.43 -0.66; In 0.41 2.45 0.02; O -0.48 1.74 1.77; O 0.04 -2.47 -0.82; In 1.91 -1.34 -1.35; O -2.33 -1.47 0.10; O 2.33 -1.86 0.62; W -1.65 -2.17 -1.38; O -1.51 -0.98 -2.70; In 0.80 -2.92 1.36; O 1.92 0.08 2.87", "formation_energy_eV": {"r²SCAN": -1.08, "HSE06": -1.01, "DD-PBE0": -0.67, "HISS": -0.87, "HSE06, relaxed": -0.95}}, {"site": "O 76 (In3)", "its_metals_in_the_perfect_film_(and_how_many_O_each_has)": "In at 2.03 Å (4 O), In at 2.23 Å (6 O), In at 2.31 Å (6 O)", "hydrogen_is": "a hydroxyl", "hydrogen": [{"nearest_O_Å": 0.967, "next_O_Å": 2.48, "between_those_O_Å": 2.84, "nearest_O's_metals": "In at 2.14 Å (6 O), In at 2.34 Å (6 O)", "Bader_charge_e": 0.56}], "H's_wavenumbers_cm⁻¹": [3738, 957, 523], "film's_change": {"furthest_move": "In by 0.56 Å", "move_over_0.5_Å": "1 In and 1 O", "bonds_broken": "1 In–O", "bonds_made": "2 In–O"}, "atoms_within_3.5_Å_xyz": "H 0.00 0.00 0.00; O 0.79 0.41 -0.38; O -0.76 -1.46 -1.85; In 1.10 2.14 0.83; O -1.44 -1.88 0.97; In 0.53 0.15 -2.70; W -0.81 -2.63 -0.51; O 0.38 1.42 2.65; O 0.90 -2.94 0.00; O -2.40 0.65 -1.82; O -0.75 3.05 0.05; O 2.14 -1.25 -2.36; In 2.80 -2.01 -0.60", "formation_energy_eV": {"r²SCAN": -1.08, "HSE06": -0.97, "DD-PBE0": -0.63, "HISS": -0.77, "HSE06, relaxed": -0.9}}, {"site": "O 76 (In3)", "its_metals_in_the_perfect_film_(and_how_many_O_each_has)": "In at 2.03 Å (4 O), In at 2.23 Å (6 O), In at 2.31 Å (6 O)", "hydrogen_is": "a hydroxyl", "hydrogen": [{"nearest_O_Å": 0.968, "next_O_Å": 2.55, "between_those_O_Å": 2.97, "nearest_O's_metals": "In at 2.17 Å (6 O), In at 2.32 Å (6 O)", "Bader_charge_e": 0.56}], "H's_wavenumbers_cm⁻¹": [3718, 1014, 492], "film's_change": {"furthest_move": "O by 0.90 Å", "move_over_0.5_Å": "3 O and 3 In", "bonds_broken": "5 In–O", "bonds_made": "2 In–O"}, "atoms_within_3.5_Å_xyz": "H 0.00 0.00 0.00; O 0.63 0.43 -0.59; In 0.49 2.44 0.19; O -0.45 1.67 1.87; O -2.11 -1.49 0.23; O 0.20 -2.55 -0.76; In 2.02 -1.32 -1.24; W -1.49 -2.21 -1.27; O -1.38 -1.00 -2.58; O 2.46 -1.92 0.70; In 0.93 -2.87 1.57", "formation_energy_eV": {"r²SCAN": -0.98, "HSE06": -0.94, "DD-PBE0": -0.6, "HISS": -0.78, "HSE06, relaxed": -0.88}}], "lowest_H⁻_at_charge_−1,_from_181_starts": [{"hydrogen_is": "H on metal", "hydrogen": [{"nearest_O_Å": 2.53, "its_metals": "In at 1.81 Å (4 O), In at 2.11 Å (5 O)", "Bader_charge_e": -0.4}], "H's_wavenumbers_cm⁻¹": [1437, 917, 686], "film's_change": {"furthest_move": "In by 1.73 Å", "move_over_0.5_Å": "1 In and 1 O", "bonds_broken": "2 In–O"}, "atoms_within_3.5_Å_xyz": "H 0.00 0.00 0.00; In 1.76 -0.19 -0.37; In -0.39 2.07 -0.07; O 0.42 1.55 1.95; O 1.50 1.87 -1.08; O 0.09 -0.33 -2.78; O -2.49 -0.16 1.40; O 1.11 -2.66 0.01; O -0.65 -2.06 2.10; O 2.64 0.23 1.52; O -1.10 2.12 -2.04; O -2.12 2.35 1.21; W -1.07 -1.69 -2.84", "formation_energy_eV": {"r²SCAN": 0.74, "HSE06": 0.54, "DD-PBE0": 0.19, "HISS": 0.19, "HSE06, relaxed": 0.51}}, {"hydrogen_is": "H on metal", "hydrogen": [{"nearest_O_Å": 2.446, "its_metals": "In at 1.83 Å (5 O), In at 2.16 Å (5 O)", "Bader_charge_e": -0.46}], "H's_wavenumbers_cm⁻¹": [1495, 802, 524], "film's_change": {"furthest_move": "O by 1.14 Å", "move_over_0.5_Å": "8 O and 4 In", "bonds_broken": "7 In–O", "bonds_made": "3 In–O and 1 W–O"}, "atoms_within_3.5_Å_xyz": "H 0.00 0.00 0.00; In 0.08 1.68 0.71; In -2.04 -0.44 -0.57; O -0.76 -2.08 -1.03; O -2.14 1.59 0.12; O 0.69 0.85 2.60; In 0.59 -1.45 -2.42; O 1.39 -2.28 1.15; O -0.10 2.68 -1.17; O -1.88 0.43 -2.46; In -0.55 -3.01 0.87; O 2.46 2.03 -0.11; O -2.38 -1.72 1.26; In 1.80 -0.88 2.58; O 1.69 0.27 -2.83; In 1.62 2.26 -2.06", "formation_energy_eV": {"r²SCAN": 0.73, "HSE06": 0.51, "DD-PBE0": 0.15, "HISS": 0.09, "HSE06, relaxed": 0.48}}], "level_(+1/−1)_with_H⁻_alone_at_−1,_from_the_conduction_edge_eV": {"r²SCAN": 0.91, "HSE06": 0.76, "DD-PBE0": 0.41, "HISS": 0.48, "HSE06, relaxed": 0.71}, "methods_agree_on_its_sign": true, "lowest_hydroxyls_beside_two_trapped_electrons_at_charge_−1,_from_292_starts": [{"hydrogen_is": "a hydroxyl", "hydrogen": [{"nearest_O_Å": 0.986, "next_O_Å": 1.69, "between_those_O_Å": 2.64, "nearest_O's_metals": "In at 2.16 Å (5 O), In at 2.25 Å (6 O), In at 2.33 Å (6 O)", "Bader_charge_e": 0.61}], "trapped_electrons": {"of_the_highest_filled_level": "In with 5 O has 20% (and gains 0.58 e), In with 4 O has 17% (and gains 0.47 e)", "closest_of_those_metals": "In–In at 2.91 Å, against 3.65 in the perfect film"}, "H's_wavenumbers_cm⁻¹": [3305, 1088, 950], "film's_change": {"furthest_move": "O by 1.52 Å", "move_over_0.5_Å": "8 O and 4 In", "bonds_broken": "6 In–O", "bonds_made": "5 In–O and 1 W–O"}, "atoms_within_3.5_Å_xyz": "H 0.00 0.00 0.00; O -0.70 -0.49 0.50; O 0.99 0.57 -1.25; O -0.32 -1.66 -1.91; In -2.13 -0.50 -1.35; In -0.51 0.31 2.50; In -0.11 -2.61 0.02; O 1.92 -2.15 -0.10; O 1.23 1.76 1.95; O -1.48 2.18 1.44; W 2.45 1.57 -1.27; O 1.30 -1.02 2.71; In 1.90 -1.34 -2.21; O 3.21 0.58 0.17; In 2.92 -0.98 1.52; O -1.47 0.69 -3.08; O -3.32 1.01 -0.48", "formation_energy_eV": {"r²SCAN": -0.38, "HSE06": -0.62, "DD-PBE0": -0.94, "HISS": -0.7, "HSE06, relaxed": -0.62}, "notes": ["The film doesn't go back once this form is undone, but in r²SCAN stays 0.33 eV over where it began, which could hide a gain of its own."]}, {"hydrogen_is": "a hydroxyl", "hydrogen": [{"nearest_O_Å": 0.982, "next_O_Å": 1.67, "between_those_O_Å": 2.62, "nearest_O's_metals": "In at 2.10 Å (6 O), In at 2.13 Å (6 O)", "Bader_charge_e": 0.61}], "trapped_electrons": {"of_the_highest_filled_level": "In with 3 O has 29% (and gains 0.76 e), In with 5 O has 12% (and gains 0.34 e)", "closest_of_those_metals": "In–In at 2.99 Å, against 3.52 in the perfect film"}, "H's_wavenumbers_cm⁻¹": [3307, 1063, 889], "film's_change": {"furthest_move": "O by 3.28 Å", "move_over_0.5_Å": "3 O and 1 In", "bonds_broken": "7 In–O", "bonds_made": "5 In–O"}, "atoms_within_3.5_Å_xyz": "H 0.00 0.00 0.00; O 0.86 0.19 0.43; O -1.39 0.18 -0.90; O -0.34 -2.36 0.69; O 1.05 -1.39 -1.86; In 1.89 -1.60 0.95; In -0.16 0.17 -2.66; In -1.59 2.19 -0.25; In 0.97 1.36 2.17; In -2.27 -1.62 -0.21; O -0.98 2.20 1.86", "formation_energy_eV": {"r²SCAN": -0.19, "HSE06": -0.35, "DD-PBE0": -0.71, "HISS": -0.59, "HSE06, relaxed": -0.36}, "notes": ["The film doesn't go back once this form is undone, but in r²SCAN stays 1.05 eV over where it began, which could hide a gain of its own."]}, {"hydrogen_is": "a hydroxyl", "hydrogen": [{"nearest_O_Å": 0.975, "next_O_Å": 1.88, "between_those_O_Å": 2.72, "nearest_O's_metals": "In at 2.10 Å (5 O), In at 2.21 Å (4 O)", "Bader_charge_e": 0.61}], "trapped_electrons": {"of_the_highest_filled_level": "In with 3 O has 26% (and gains 0.77 e), In with 4 O has 14% (and gains 0.36 e)", "closest_of_those_metals": "In–In at 2.82 Å, against 3.25 in the perfect film"}, "H's_wavenumbers_cm⁻¹": [3558, 1074, 552], "film's_change": {"furthest_move": "O by 2.62 Å", "move_over_0.5_Å": "2 O and 2 In", "bonds_broken": "5 In–O", "bonds_made": "4 In–O"}, "atoms_within_3.5_Å_xyz": "H 0.00 0.00 0.00; O -0.22 -0.24 0.92; O -0.06 -0.64 -1.77; In -0.14 -2.33 0.85; In -1.14 1.50 1.93; O 2.46 1.21 -0.12; W -1.76 -0.45 -2.43; O -2.84 -0.44 -1.06; O -1.82 2.61 0.20", "formation_energy_eV": {"r²SCAN": -0.14, "HSE06": -0.39, "DD-PBE0": -0.75, "HISS": -0.76, "HSE06, relaxed": -0.42}, "notes": ["The film doesn't go back once this form is undone, but in r²SCAN stays 1.52 eV over where it began, which could hide a gain of its own."]}], "that_level_with_the_lower_of_H⁻_and_a_hydroxyl_beside_two_trapped_electrons_eV": {"r²SCAN": 0.35, "HSE06": 0.2, "DD-PBE0": -0.13, "HISS": 0.05, "HSE06, relaxed": 0.17}, "methods_agree_on_that_one's_sign": false, "notes": ["The defect was undone at 70 minima of charge +1, and the film gained under 0.05 eV at each."], "run_times": ["rough r²SCAN relaxations of a search, in our DFT code, 163 runs (165 to 166 atoms): 79 to 3,569 s each on 4 vCPUs (AMD EPYC, AMD EPYC 9755, Intel Xeon).", "r²SCAN single points at the search's sites, with the search for lower states, in our DFT code, 5 runs (166 atoms): 43 to 194 s each on one H100.", "r²SCAN relaxation and single point, in our DFT code, 17 runs (165 to 166 atoms): 252 to 738 s each on 8 vCPUs (AMD EPYC, AMD EPYC 9755, Intel Xeon).", "single points in HSE06, DD-PBE0, HISS, with the search for lower states, in our DFT code, 25 runs (165 to 166 atoms): 44 to 61 s each on one H100.", "HSE06 relaxation and single point, in our DFT code, 14 runs (165 to 166 atoms): 24 to 48 s each on one H100.", "single points in r²SCAN, HSE06, DD-PBE0, HISS, with the search for lower states, in our DFT code (165 atoms): 135 s on one H100.", "single points in HSE06, with the search for lower states, in our DFT code (165 atoms): 40 s on one H100.", "the whole cell's rough r²SCAN force constants, by finite differences, in our DFT code, 18 runs (166 atoms): 131 to 199 s each on one H100.", "r²SCAN saddle search and single point, in our DFT code, 11 runs (166 atoms): 360 to 616 s each on 8 vCPUs (AMD EPYC, AMD EPYC 9755).", "HSE06 saddle search and single point, in our DFT code, 9 runs (166 atoms): 39 to 58 s each on one H100.", "the molecule H₂ in each method, in our DFT code (2 atoms): 44 s on one H200.", "r²SCAN force constants by finite differences, in our DFT code, 12 runs (166 atoms): 310 to 869 s each on 8 vCPUs (AMD EPYC, AMD EPYC 9755, Intel Xeon)."]}